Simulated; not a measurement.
{"series": "A radical breaks one of a surface atom's bonds (the etchant: H; the surface: Si(100)-(2×1), with one H on each dimer atom; the site: 1; the atom's end groups: H; the atom's bonds to the solid: 3; the atom that the radical attacks: the reacting one; the reacting element: C; the kind of bond: one to the solid)", "what_changes": "the bond", "about": "These values are gathered from the members' own records, and the series may have further members that aren't given here. A pair of members is compared in the methods that have both. The methods disagree on it if two put it in opposite orders, each by more than any stated margin, and it's otherwise too close to tell if one is within that margin. Signs are counted likewise. A percentage is null where the mean size is within the margin. Agreement between methods doesn't show that they're right.", "quantities": [{"quantity": "the reaction energy, in eV", "methods_and_checks": ["Plane-wave PAW DFT on slabs in VASP 6.6.1, with no zero-point terms. A learned potential proposed the structures, r²SCAN+rVV10 converged them, and any other method is a single point on those. For five abstractions of H from silanes and germane by H or Br atoms in the gas, whose measured activation energies are 0.03 to 0.22 eV, r²SCAN+rVV10 and HSE06-D3(BJ) gave no barrier, and CCSD(T) on r²SCAN+rVV10's paths was 67% too low, so all missed our mark. The highest step of one atom's removal didn't predict the measured activation energies of eight whole etches of Si and SiO₂, and missed our mark. Three of those, all by halogens or their atoms, had a stage for which no path to a stable product was found, and the other five were off by 0.8 eV on average (about 80%). These checks, and any counts of repeated searches, are from calculations in our DFT code, another code. The quickest 26 of 28 steps that were searched afresh in both codes had the same sort of outcome, though in one a search found only a part of the path. Their r²SCAN+rVV10 barriers and other energies differed by a mean 0.018 eV (under 2%), and by at most 0.05 eV but for two reaction energies (0.13 and 0.28 eV), whose searches probably found different products. The other 2 weren't compared. RPBE has no dispersion term, so can put a state that dispersion binds, as it does a large adsorbed molecule, far too high. The methods' agreement is therefore also counted without it."], "members": [{"member": "to *Si (a back bond)", "note": "Its own record lists a doubt. A search for the etchant's first reaction there has a record of its own.", "r²SCAN+rVV10": -1.61, "HSE06-D3(BJ)": -1.62, "rev-vdW-DF2": -1.58, "RPBE": -1.4}, {"member": "to *SiH (a dimer bond)", "note": "Its own record lists a doubt.", "r²SCAN+rVV10": -2.08, "HSE06-D3(BJ)": -2.07, "rev-vdW-DF2": -2.05, "RPBE": -1.87}], "agreement": {"margin": 0.03, "all methods but RPBE": {"on_each_member's_sign": {"agree": 2, "disagree": 0}, "on_each_pair's_order": {"agree": 1, "disagree": 0}}, "all methods": {"on_each_member's_sign": {"agree": 2, "disagree": 0}, "on_each_pair's_order": {"agree": 1, "disagree": 0}}, "HSE06-D3(BJ) against r²SCAN+rVV10": {"on_each_member's_sign": {"agree": 2, "disagree": 0}, "on_each_pair's_order": {"agree": 1, "disagree": 0}, "mean_difference": 0.0, "mean_absolute_difference_as_percent_of_the_mean_size": 0.5, "mean_absolute_difference_in_changes_between_members_as_percent_of_their_mean_size": 4.3}, "rev-vdW-DF2 against r²SCAN+rVV10": {"on_each_member's_sign": {"agree": 2, "disagree": 0}, "on_each_pair's_order": {"agree": 1, "disagree": 0}, "mean_difference": 0.03, "mean_absolute_difference_as_percent_of_the_mean_size": 1.6, "mean_absolute_difference_in_changes_between_members_as_percent_of_their_mean_size": 0.0}, "RPBE against r²SCAN+rVV10": {"on_each_member's_sign": {"agree": 2, "disagree": 0}, "on_each_pair's_order": {"agree": 1, "disagree": 0}, "mean_difference": 0.21, "mean_absolute_difference_as_percent_of_the_mean_size": 11.4, "mean_absolute_difference_in_changes_between_members_as_percent_of_their_mean_size": 0.0}}}]}